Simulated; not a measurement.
{"formula": "Tl2AuF8", "space_group": "C2/m", "property": "band gap", "method": {"name": "HSE06, without phonons or spin–orbit coupling", "program": "dft", "known_error": "We have no test on such magnets, and in our tests on 44 magnetic insulators of 3d metals HSE06 missed the measured gap by 0.7 eV on average."}, "notes": ["Whether the gap is direct is judged in the zone of the magnetic cell, which is twice as large as the crystal's primitive cell and folds its bands.", "Spin–orbit coupling, which is left out, may narrow this gap.", "In our tests on 202 insulators with thallium, it took 0.15 eV off the gap in the median, and up to 1.0.", "HSE06 with spin–orbit coupling isn't set up here for magnets.", "The remaining notes are on the crystal's structure and ground state.", "r²SCAN can choose the wrong magnetic order, or give one to a crystal that really has none."], "values": {"band_gap_eV": 1.29, "gap_type": "indirect", "least_direct_gap_eV": 1.36, "band_gap_with_spin_orbit_eV": null, "sizes_of_the_largest_moments_within_atomic_spheres_μB": {"Au": 0.6}}, "structure": {"cell": {"a": 7.222, "b": 10.857, "c": 4.073, "beta": 101.12}, "sites": [["Tl", "4g", 0, 0.3346, 0], ["Au", "2a", 0, 0, 0], ["F", "4h", 0, 0.267, 0.5], ["F", "4i", 0.3784, 0, 0.7185], ["F", "8j", 0.187, 0.1484, 0.0784]], "relaxed_in": "r²SCAN", "starting_structure": "a calculated one from the Alexandria database"}, "ground_state": {"method": "r²SCAN", "program": "dft", "energy_above_hull_meV_per_atom": 59, "band_gap_eV": 0.14, "band_gap_with_spin_orbit_eV": 0.0, "magnetic_order": "antiferromagnetic"}, "run_times": {"this_property": ["HSE06 single point with band energies, 2 runs (22 atoms, 3×3×3 k-mesh, spin-polarised): 50 s (bands at 5 k-points) and 65 s (bands at 6 k-points) on 16 vCPUs (Intel Xeon)."]}}